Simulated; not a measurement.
{"formula": "YAg8In3", "space_group": "P3m1", "property": "optical response and colour of a metal", "method": {"name": "r²SCAN", "program": "dft", "known_error": "In our tests on 21 metals, its reflectance near 633 nm missed the measured one by 4 percentage points in the median, but by 19 to 28 in copper, TiN and AuAl₂, and in an earlier test by 38 in VN."}, "notes": ["The spectrum is that of independent particles, without local fields or spin–orbit coupling. The free electrons' damping isn't calculated, but taken as 0.1 eV. The transitions between bands are smeared by 0.1 eV, and their lifetimes, which would smooth peaks and dips, are left out.", "A reflectance is a flat surface's at normal incidence, and the colour is that of its mirror reflection in daylight. They and ε are means over polarisations. The film is free-standing and has that mean ε, and the sunlight is AM1.5G. The sphere is far smaller than the wavelength, and a value for a range is a mean over photon energy.", "r²SCAN puts the filled d bands of Ag too high, so any transitions from them begin too low, in a true metal by some tenths of an eV.", "The lowest plasmon is taken as the first energy at which ε₁ rises through zero with an ε₂ under 2, or under 5 if that zero is sharp. The strongest peak of energy loss can lie far higher. Over 8 eV ε₁ often grazes zero, so the plasmon can be many eV wide, and another zero could have counted. Its energy hasn't been tested against measurement."], "values": {"unscreened_plasma_energy_of_free_electrons_eV": 3.7, "least_unscreened_plasma_energy_over_polarisations_eV": 3.63, "polarisation_of_plasmon_and_onset": "none, as they are those of the mean ε", "lowest_plasmon_eV": 9.38, "interband_onset_eV": null, "reflectance_percent": {"450 nm": 73, "550 nm": 77, "633 nm": 78, "650 nm": 78}, "permittivity_at_633_nm": {"ε1": -22, "ε2": 18}, "interband_ε2": {"0.5 eV": 132, "0.75 eV": 110, "1 eV": 89, "1.25 eV": 54, "1.5 eV": 35, "2 eV": 17, "3 eV": 6.1, "5 eV": 3.7}, "plasmonic_quality_−ε1/ε2_at_633_nm": 1.2, "colour_CIELAB": {"L*": 90, "a*": -1, "b*": 3, "C*": 3}, "sunlight_absorbed_by_an_opaque_piece_percent": 23, "daylight_through_a_10_nm_film_percent": 23, "width_of_hyperbolic_range_eV": 0.0, "absorption_of_a_small_sphere_in_water_um2_per_um3": {"400 to 700 nm": 15, "700 to 1350 nm": 2.3}, "mean_interband_ε2_from_800_to_2500_nm": 83}, "structure": {"cell": {"a": 5.561, "c": 8.972}, "sites": [["Y", "1a", 0, 0, 0], ["Ag", "1b", "1/3", "2/3", 0.0717], ["Ag", "1b", "1/3", "2/3", 0.5689], ["Ag", "3d", 0.1631, 0.8369, 0.3213], ["Ag", "3d", 0.5028, 0.4972, 0.8175], ["In", "1a", 0, 0, 0.6276], ["In", "1c", "2/3", "1/3", 0.1289], ["In", "1c", "2/3", "1/3", 0.509]], "relaxed_in": "r²SCAN", "starting_structure": "a calculated one from the Alexandria database"}, "ground_state": {"method": "r²SCAN", "program": "dft", "energy_above_hull_meV_per_atom": 81, "magnetic_order": "none"}, "notes_on_the_results": {"notes": ["The free electrons' plasma energy is 3.70 eV (3.6 across c and 3.8 along c). The mean ε₁ first rises through zero at 0.31 eV, but with an ε₂ of 161 that is too damped to count as a plasmon. The lowest zero that is sharp, or has little loss, is the plasmon at 9.38 eV.", "Up to 8 eV, the mean ε₂ of the transitions between bands has a local peak of 133 at 0.5 eV. It is already over 1 at 0.3 eV, the lowest energy that is looked at, so no onset is given. A clear window, in which it stays under 1 just above the plasmon, is looked for only where the plasmon lies under 5 eV.", "At 633 nm, depending on the polarisation, it reflects 77% across c and 82% along c, a contrast of 5 points.", "The absorption of a small sphere of it in water has no strong, clear peak between 0.5 and 5 eV, but rises to 124 μm² per μm³ by 5 eV. The sphere's plasmon needs ε₁ near −3.5 and a small ε₂.", "From 0.60 eV to 0.69 eV, ε₁ is negative for one polarisation and positive for another. But to count as hyperbolic it has to be larger in size than ε₂ in both, and no such range is 0.05 eV wide. Within that stretch it comes nearest at 0.65 eV, where ε is −7.4 + 120i across c and 10 + 147i along c."]}, "run_times": {"this_property": ["r²SCAN single point with independent-particle optics (12 atoms, 288 k-points, 177 bands, k·p interpolation between the k-points): 3.9 min on 4 vCPUs (Intel Xeon)."]}}